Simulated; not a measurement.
{"formula": "Cs2RbAlAs2", "space_group": "Ibam", "property": "spin–orbit splittings at the band edges", "method": {"name": "r²SCAN with spin–orbit coupling", "program": "dft", "known_error": "In our tests on 11 semiconductors with no atom heavier than tellurium, r²SCAN's split-off energies were typically 5% under the measured ones (in Carrier and Wei, arXiv:cond-mat/0403409), while its gaps are usually too narrow, and its spin splittings have had only one test against measurement (Sakano et al., arXiv:1205.3005)."}, "notes": ["The bands, and so the gap, were made self-consistent with spin–orbit coupling, with no atom moved.", "The crystal has an inversion, which with time reversal keeps every level twofold, so no band's spins are split."], "caution": "The crystal's structure or ground state is in some doubt; see the notes after the results.", "structure": {"cell": {"a": 7.968, "b": 15.682, "c": 6.771}, "sites": [["Cs", "8j", 0.2325, 0.3231, 0], ["Rb", "4a", 0, 0, 0.25], ["Al", "4b", 0.5, 0, 0.25], ["As", "8j", 0.1706, 0.585, 0]], "relaxed_in": "r²SCAN+rVV10", "starting_structure": "a calculated one from the Alexandria database"}, "values": {"r²SCAN_gap_without_the_coupling_eV": 0.97, "r²SCAN_gap_with_the_coupling_eV": 0.97, "valence_top_at": "Γ", "conduction_bottom_at": "Γ", "valence_spin_splitting_meV": 0, "valence_spin_splitting_coefficient_α_eV_Å": 0, "conduction_spin_splitting_meV": 0, "conduction_spin_splitting_coefficient_α_eV_Å": 0}, "ground_state": {"method": "r²SCAN+rVV10", "program": "dft", "energy_above_hull_meV_per_atom": 1, "magnetic_order": "none"}, "notes_on_the_results": {"notes": ["Without the coupling, neither edge is a threefold level that lies clear of the other bands, so no split-off energy is given.", "The remaining notes are on the crystal's structure and ground state.", "At its size, the gap in r²SCAN+rVV10 is typically 20 to 40% too narrow, by our tests, and can be under half the real one."]}, "run_times": {"this_property": ["r²SCAN single point, 2 runs (12 atoms): 11 s (24 k-points) and 19 s (96 k-points) on 4 vCPUs (Intel Xeon).", "r²SCAN single point with band energies (12 atoms, 48 k-points, bands at 54 k-points): 8 s on 16 vCPUs (Intel Xeon).", "r²SCAN single point with band energies (12 atoms, 48 k-points, bands at 9 k-points): 9 s on 4 vCPUs (AMD EPYC).", "r²SCAN+SOC single point with band energies (12 atoms, 32 k-points, with a search for the band edges over many further k-points): 23 s on 16 vCPUs (Intel Xeon).", "Together these used 11 vCPU-minutes."]}}